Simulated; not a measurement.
{"formula": "KBH4", "space_group": "P4_2/nmc", "property": "relaxed structure and ground state", "method": {"name": "r²SCAN+D4", "program": "dft", "in_general": "The crystal is relaxed with density functional theory in a plane-wave PAW code, using r²SCAN+D4, with spin. That is r²SCAN, a meta-GGA functional, with the D4 correction for dispersion forces. DFT starts from a learned potential's guess (PET-MAD or PET-OMat) where that lies near the starting structure, and from the starting structure too where the guess goes far. A few collinear magnetic orders are tried wherever a moment survives, and the relaxation keeps the starting symmetry unless such an order lowers it. All this is at 0 K, for perfectly ordered crystals, without zero-point energy, spin–orbit coupling or a Hubbard U. D4 adds an attraction between pairs of atoms, whose strength goes by their elements, their numbers of neighbours and their estimated charges, and a term for triples. For many elements the pairs' strength can change abruptly with the number of neighbours, which put steps of up to 40 meV per atom in the energies of their measured crystals as we scaled the cells. Such steps turned up with Be, Na, Mg, K, Ca, Cr, Mn, Fe, Co, Ni, Rb, Sr, Tc, Ru, Pd, In, Sn, Cs, Ba, Eu, Re, Os, Tl and Pb, though seldom with some of them. Smaller ones, of up to about 7 meV per atom, also turned up with some of the other elements, most often Mo and W.", "caveats": ["At room temperature it is cubic, with its BH₄ ions oriented at random. This is the ordered tetragonal form that it takes when cold."]}, "notes": ["The dispersion term of r²SCAN+D4 can change abruptly with an atom's number of neighbours. As we scaled measured crystals' cells, this put steps of up to 12 meV per atom in the energies of some with K. We didn't check this crystal or its elements' references for such a step. One could make its cell and energy wrong."], "values": {"volume_Å3_per_atom": 11.74, "density_g_per_cm3": 1.27, "formation_energy_eV_per_atom": -0.46, "band_gap_eV": 6.52, "least_direct_gap_eV": 6.55, "magnetic_order": "none"}, "structure": {"origin_choice": 2, "cell": {"a": 4.649, "c": 6.518}, "sites": [["K", "2a", 0.75, 0.25, 0.75], ["B", "2b", 0.75, 0.25, 0.25], ["H", "8g", 0.25, 0.5351, 0.6418]], "relaxed_in": "r²SCAN+D4", "starting_structure": "a measured one, of the deuterated compound, from the Crystallography Open Database", "before_relaxation": {"space_group": "P4_2/nmc", "origin_choice": 2, "cell": {"a": 4.684, "c": 6.571}, "sites": [["K", "2a", 0.75, 0.25, 0.75], ["B", "2b", 0.75, 0.25, 0.25], ["H", "8g", 0.25, 0.54, 0.644]]}}, "measured": ["Measured at an unlisted temperature: a = 4.684 Å and c = 6.571 Å (Renaudin et al., Journal of Alloys and Compounds 375, 98, 2004; COD 1533050). That crystal had deuterium in place of hydrogen. The relaxed volume is 2.3% smaller. In the measured cell, the relaxed fractional coordinates put every atom within 0.03 Å of its measured place."], "notes_on_the_results": {"notes": ["Relaxed KBH₄: space group P4_2/nmc, 12 atoms in the primitive cell, 11.74 Å³ per atom, 1.27 g/cm³", "Neighbours: K has 12 H (4 at 2.74 and 8 at 2.77 Å). B has 4 H at 1.22 Å. H has 1 B at 1.22 Å and 3 K (1 at 2.74 and 2 at 2.77 Å).", "Formation energy: −0.460 eV per atom, from bcc K (space group Im-3m), α-rhombohedral B (space group R-3m) and H₂ molecules.", "Magnetism: no moments survive from a start with parallel spins.", "Band gap (r²SCAN+D4): 6.52 eV, indirect, from Γ to M. The least direct gap is 6.55 eV, at a point near k = (0, 0, 0.17). Here k is in the reciprocal axes of the conventional cell."]}, "run_times": {"this_calculation": ["r²SCAN+D4 single point, 2 runs (12 atoms): 4 s (64 k-points, spin-polarised) and 4 s (256 k-points) on 4 vCPUs (AMD EPYC).", "r²SCAN+D4 relaxation (12 atoms, 64 k-points, 5 steps): 5 s on 4 vCPUs (AMD EPYC).", "r²SCAN+D4 single point with band energies, 3 runs (12 atoms, 64 k-points): from 3 s (bands at 20 k-points) to 4 s (bands at 66 k-points) on 4 vCPUs (AMD EPYC), summing to 10 s.", "Together these used 92 vCPU-seconds."]}}